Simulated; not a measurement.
{"formula": "Mg2CoIn8", "space_group": "P4/mmm", "property": "plasma frequency and Fermi velocity", "method": {"name": "r²SCAN", "program": "The DFT code and BoltzTraP2 26.3.1", "known_error": "In our tests on 28 metals, its plasma frequencies missed the measured ones by 13% in the median and were mostly too high, most of all in the magnets Fe and FeSn, at 1.7 and 2.6 times the measured."}, "notes": ["BoltzTraP2 interpolated the bands from 1920 irreducible k-points. The sums over the Fermi surface are at 300 K, without spin–orbit coupling. The plasma frequency is Drude's, unscreened. All electrons are taken to have one mean free path λ, which isn't calculated. Correlations that make electrons heavier are left out.", "These are the figures of the magnetic order that is given, and can change much with that order.", "The remaining notes are on the crystal's structure and ground state.", "r²SCAN puts the magnetic metals Cr, Fe and Co too low in energy beside many of their compounds, so one that has been made can seem unstable, most of all where that element is among its competing phases.", "r²SCAN can give a metal moments that are too large, or that the real one lacks, and can choose the wrong order."], "structure": {"cell": {"a": 4.475, "c": 12.478}, "sites": [["Mg", "2g", 0, 0, 0.3067], ["Co", "1a", 0, 0, 0], ["In", "2e", 0, 0.5, 0.5], ["In", "2h", 0.5, 0.5, 0.3059], ["In", "4i", 0, 0.5, 0.1198]], "relaxed_in": "r²SCAN", "starting_structure": "a calculated one from the Alexandria database"}, "values": {"plasma_frequency_eV": 4.65, "rms_fermi_velocity_1e5_m_per_s": 7.16, "resistivity_times_mean_free_path_1e-16_ohm_m2": 17.6, "lowest_plasma_frequency_eV": 3.52, "highest_plasma_frequency_eV": 5.12, "resistivity_times_mean_free_path_along_best_axis_1e-16_ohm_m2": 15.1, "resistivity_times_mean_free_path_along_worst_axis_1e-16_ohm_m2": 26.0}, "ground_state": {"method": "r²SCAN", "program": "dft", "energy_above_hull_meV_per_atom": 50, "magnetic_order": "antiferromagnetic"}, "notes_on_the_results": {"notes": ["The plasma frequency is 5.12 eV in the ab plane and 3.52 along c, with a root mean square of 4.65. On their own k-mesh, these sums have 0.37 states per eV and atom at the Fermi level.", "The resistivity times λ is 15.1 × 10⁻¹⁶ Ω m² in the ab plane and 26.0 along c, with a harmonic mean of 17.6."]}, "run_times": {"this_property": ["r²SCAN single point with band energies, 15 runs (22 atoms, 192 k-points, spin-polarised): from 30 s (bands at 26 k-points) to 2.7 min (bands at 320 k-points) on 16 vCPUs (AMD EPYC), summing to 28 min.", "BoltzTraP2, band interpolation and Boltzmann transport, 6 runs (22 atoms, 30 bands): from 6 s (26 irreducible k-points) to 47 s (1,920 irreducible k-points) on 4 vCPUs (Intel Xeon), summing to 1.7 min.", "Together these used 7.6 vCPU-hours."]}}